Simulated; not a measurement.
{"formula": "IrAg2Zn5", "space_group": "I4/mmm", "property": "optical response and colour of a metal", "method": {"name": "r²SCAN", "program": "dft", "known_error": "In our tests on 21 metals, its reflectance near 633 nm missed the measured one by 4 percentage points in the median, but by 19 to 28 in copper, TiN and AuAl₂, and in an earlier test by 38 in VN."}, "notes": ["The spectrum is that of independent particles, without local fields or spin–orbit coupling. The free electrons' damping isn't calculated, but taken as 0.1 eV. The transitions between bands are smeared by 0.1 eV, and their lifetimes, which would smooth peaks and dips, are left out.", "A reflectance is a flat surface's at normal incidence, and the colour is that of its mirror reflection in daylight. They and ε are means over polarisations. The film is free-standing and has that mean ε, and the sunlight is AM1.5G. The sphere is far smaller than the wavelength, and a value for a range is a mean over photon energy.", "r²SCAN puts the filled d bands of Ag too high, so any transitions from them begin too low, in a true metal by some tenths of an eV.", "The lowest plasmon is taken as the first energy at which ε₁ rises through zero with an ε₂ under 2, or under 5 if that zero is sharp. The strongest peak of energy loss can lie far higher. Over 8 eV ε₁ often grazes zero, so the plasmon can be many eV wide, and another zero could have counted. Its energy hasn't been tested against measurement."], "structure": {"cell": {"a": 3.968, "c": 14.799}, "sites": [["Ir", "2a", 0, 0, 0], ["Ag", "4e", 0, 0, 0.245], ["Zn", "2b", 0, 0, 0.5], ["Zn", "8g", 0, 0.5, 0.1175]], "relaxed_in": "r²SCAN", "starting_structure": "a calculated one from the Alexandria database"}, "values": {"unscreened_plasma_energy_of_free_electrons_eV": 6.25, "least_unscreened_plasma_energy_over_polarisations_eV": 4.69, "polarisation_of_plasmon_and_onset": "across c", "lowest_plasmon_eV": 12.83, "interband_onset_eV": null, "reflectance_percent": {"450 nm": 47, "550 nm": 57, "633 nm": 65, "650 nm": 65}, "permittivity_at_633_nm": {"ε1": -9.0, "ε2": 16}, "interband_ε2": {"0.5 eV": 60, "0.75 eV": 48, "1 eV": 29, "1.25 eV": 24, "1.5 eV": 21, "2 eV": 15, "3 eV": 12, "5 eV": 6.8}, "plasmonic_quality_−ε1/ε2_at_633_nm": 0.57, "colour_CIELAB": {"L*": 80, "a*": 4, "b*": 10, "C*": 11}, "sunlight_absorbed_by_an_opaque_piece_percent": 32, "daylight_through_a_10_nm_film_percent": 32, "width_of_hyperbolic_range_eV": 0.0, "absorption_of_a_small_sphere_in_water_um2_per_um3": {"400 to 700 nm": 21, "700 to 1350 nm": 3.9}, "mean_interband_ε2_from_800_to_2500_nm": 35}, "ground_state": {"method": "r²SCAN", "program": "dft", "energy_above_hull_meV_per_atom": 33, "magnetic_order": "none"}, "notes_on_the_results": {"notes": ["The free electrons' plasma energy is 6.25 eV (6.9 across c and 4.7 along c). The plasmon is given for light polarised across c, where the crystal conducts best. That polarisation's ε₁ first rises through zero at 3.06 eV, but with an ε₂ of 10 that is too damped to count as a plasmon. The lowest zero that is sharp, or has little loss, is the plasmon at 12.83 eV.", "For light polarised across c, the ε₂ of the transitions between bands is already over 1 at 0.3 eV, the lowest energy that is looked at, so no onset is given. A clear window, in which it stays under 1 just above the plasmon, is looked for only where the plasmon lies under 5 eV.", "The absorption of a small sphere of it in water has no strong, clear peak between 0.5 and 5 eV, but rises to 80 μm² per μm³ by 5 eV. The sphere's plasmon needs ε₁ near −3.5 and a small ε₂.", "From 3.06 eV to 3.39 eV, ε₁ is negative for one polarisation and positive for another. But to count as hyperbolic it has to be larger in size than ε₂ in both, and no such range is 0.05 eV wide. Within that stretch it comes nearest at 3.24 eV, where ε is 0.64 + 11i across c and −4.9 + 14i along c."]}, "run_times": {"this_property": ["r²SCAN single point with independent-particle optics (8 atoms, 512 k-points, 102 bands, k·p interpolation between the k-points): 52 s on 4 vCPUs (AMD EPYC)."]}}